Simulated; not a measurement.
{"formula": "CuCrTaS4", "space_group": "Imma", "property": "plasma frequency and Fermi velocity", "method": {"name": "r²SCAN", "program": "The DFT code and BoltzTraP2 26.3.1", "known_error": "In our tests on 28 metals, its plasma frequencies missed the measured ones by 13% in the median and were mostly too high, most of all in the magnets Fe and FeSn, at 1.7 and 2.6 times the measured."}, "notes": ["BoltzTraP2 interpolated the bands from 2472 irreducible k-points. The sums over the Fermi surface are at 300 K, without spin–orbit coupling, averaged over magnetic domains. The plasma frequency is Drude's, unscreened. All electrons are taken to have one mean free path λ, which isn't calculated. Correlations that make electrons heavier are left out.", "These are the figures of the magnetic order that is given, and can change much with that order.", "The remaining notes are on the crystal's structure and ground state.", "A non-collinear magnetic order, of which none was calculated, may be lower.", "Without a U, r²SCAN can turn an insulating sulfide or selenide with moments into a metal, as r²SCAN did GaV₄S₈ in our tests, though most such metals had no gap in HSE06 either.", "r²SCAN can give a metal moments that are too large, or that the real one lacks, and can choose the wrong order."], "caution": "The crystal's structure or ground state is in some doubt; see the notes after the results.", "values": {"plasma_frequency_eV": 2.25, "rms_fermi_velocity_1e5_m_per_s": 3.31, "resistivity_times_mean_free_path_1e-16_ohm_m2": 34.6, "lowest_plasma_frequency_eV": 1.78, "highest_plasma_frequency_eV": 2.91, "resistivity_times_mean_free_path_along_best_axis_1e-16_ohm_m2": 23.2, "resistivity_times_mean_free_path_along_worst_axis_1e-16_ohm_m2": 48.2}, "structure": {"cell": {"a": 6.883, "b": 7.23, "c": 9.969}, "sites": [["Cu", "4e", 0, 0.25, 0.628], ["Cr", "4a", 0, 0, 0], ["Ta", "4c", 0.25, 0.25, 0.25], ["S", "8h", 0, 0.0046, 0.2436], ["S", "8i", 0.235, 0.25, 0.0038]], "relaxed_in": "r²SCAN", "starting_structure": "a calculated one from the Alexandria database"}, "ground_state": {"method": "r²SCAN", "program": "dft", "energy_above_hull_meV_per_atom": 46, "magnetic_order": "antiferromagnetic", "kind_of_order_is_decided_in_this_method": false}, "notes_on_the_results": {"notes": ["The plasma frequency is 2.91 eV along a, 1.88 along c and 1.78 along b, with a root mean square of 2.25. On their own k-mesh, these sums have 0.31 states per eV and atom at the Fermi level.", "The resistivity times λ is 23.2 × 10⁻¹⁶ Ω m² along a, 43.7 along c and 48.2 along b, with a harmonic mean of 34.6.", "The remaining notes are on the crystal's structure and ground state.", "The magnetic order is undecided, since the lowest states are too close to rank with confidence.", "In its magnetic order, a distortion strains the crystal by up to 0.2%, which is averaged out in the structure that is given."]}, "run_times": {"this_property": ["r²SCAN single point with band energies, 17 runs (28 atoms, 192 k-points, spin-polarised): from 57 s (bands at 48 k-points) to 5.7 min (bands at 354 k-points) on 16 vCPUs (AMD EPYC), summing to 59 min.", "BoltzTraP2, band interpolation and Boltzmann transport, 5 runs (28 atoms, 14 bands): from 4 s (48 irreducible k-points) to 44 s (2,472 irreducible k-points) on 4 vCPUs (AMD EPYC), summing to 62 s.", "Together these used 16 vCPU-hours."]}}